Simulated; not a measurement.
{"series": "A dangling bond takes a halogen from a molecule (the etchant: CCl₄; the atom's end groups: none; the atom's bonds to the solid: 3)", "what_changes": "the surface and its site", "about": "These values are gathered from the members' own records, and the series may have further members that aren't given here. A pair of members is compared in the methods that have both. The methods disagree on it if two put it in opposite orders, each by more than any stated margin, and it's otherwise too close to tell if one is within that margin. Signs are counted likewise. A percentage is null where the mean size is within the margin. Agreement between methods doesn't show that they're right.", "quantities": [{"quantity": "the adsorption energy, in eV", "methods_and_checks": ["Plane-wave PAW DFT on slabs in the DFT code, with no zero-point terms. A learned potential proposed the structures, r²SCAN+rVV10 converged them, and any other method is a single point on those. For five abstractions of H from silanes and germane by H or Br atoms in the gas, whose measured activation energies are 0.03 to 0.22 eV, r²SCAN+rVV10 and HSE06-D3(BJ) gave no barrier, and CCSD(T) on r²SCAN+rVV10's paths was 67% too low, so all missed our mark. RPBE has no dispersion term, so can put a state that dispersion binds, as it does a large adsorbed molecule, far too high. The methods' agreement is therefore also counted without it. A value “on a cluster” is a hybrid's on the slab, corrected to the named method on a cluster that is cut from it, and so isn't independent of that hybrid's."], "members": [{"member": "Si(100)-(2×1), with one F on each dimer atom; site 1; (*Si)₂(*SiF)Si", "note": "Its own record lists a doubt.", "r²SCAN+rVV10": -0.43, "CCSD(T) on a cluster": -0.41, "HSE06-D3(BJ)": -0.48, "rev-vdW-DF2": -0.4, "RPBE": 0.27, "ωB97M-V on a cluster": -0.44}, {"member": "Si(111), with one F on each top Si atom; site 1; (*Si)₃Si", "note": "Its own record lists a doubt.", "r²SCAN+rVV10": -0.47, "CCSD(T) on a cluster": -0.44, "HSE06-D3(BJ)": -0.51, "rev-vdW-DF2": -0.43, "RPBE": 0.29, "ωB97M-V on a cluster": -0.47}], "agreement": {"margin": 0.03, "all methods but CCSD(T) on a cluster and RPBE and ωB97M-V on a cluster": {"on_each_member's_sign": {"agree": 2, "disagree": 0}, "on_each_pair's_order": {"agree": 0, "disagree": 0, "too_close_to_tell": 1}}, "all methods": {"on_each_member's_sign": {"agree": 0, "disagree": 2}, "on_each_pair's_order": {"agree": 0, "disagree": 0, "too_close_to_tell": 1}}, "HSE06-D3(BJ) against r²SCAN+rVV10": {"on_each_member's_sign": {"agree": 2, "disagree": 0}, "on_each_pair's_order": {"agree": 0, "disagree": 0, "too_close_to_tell": 1}, "mean_difference": -0.045, "mean_absolute_difference_as_percent_of_the_mean_size": 10.0, "mean_absolute_difference_in_changes_between_members_as_percent_of_their_mean_size": 25.0}, "rev-vdW-DF2 against r²SCAN+rVV10": {"on_each_member's_sign": {"agree": 2, "disagree": 0}, "on_each_pair's_order": {"agree": 0, "disagree": 0, "too_close_to_tell": 1}, "mean_difference": 0.035, "mean_absolute_difference_as_percent_of_the_mean_size": 7.8, "mean_absolute_difference_in_changes_between_members_as_percent_of_their_mean_size": 25.0}, "CCSD(T) on a cluster against r²SCAN+rVV10": {"on_each_member's_sign": {"agree": 2, "disagree": 0}, "on_each_pair's_order": {"agree": 0, "disagree": 0, "too_close_to_tell": 1}, "mean_difference": 0.025, "mean_absolute_difference_as_percent_of_the_mean_size": 5.6, "mean_absolute_difference_in_changes_between_members_as_percent_of_their_mean_size": 25.0}, "RPBE against r²SCAN+rVV10": {"on_each_member's_sign": {"agree": 0, "disagree": 2}, "on_each_pair's_order": {"agree": 0, "disagree": 0, "too_close_to_tell": 1}, "mean_difference": 0.73, "mean_absolute_difference_as_percent_of_the_mean_size": 162.2, "mean_absolute_difference_in_changes_between_members_as_percent_of_their_mean_size": 150.0}, "ωB97M-V on a cluster against r²SCAN+rVV10": {"on_each_member's_sign": {"agree": 2, "disagree": 0}, "on_each_pair's_order": {"agree": 0, "disagree": 0, "too_close_to_tell": 1}, "mean_difference": -0.005, "mean_absolute_difference_as_percent_of_the_mean_size": 1.1, "mean_absolute_difference_in_changes_between_members_as_percent_of_their_mean_size": 25.0}}}, {"quantity": "the reaction energy, in eV", "methods_and_checks": ["Plane-wave PAW DFT on slabs in the DFT code, with no zero-point terms. A learned potential proposed the structures, r²SCAN+rVV10 converged them, and any other method is a single point on those. For five abstractions of H from silanes and germane by H or Br atoms in the gas, whose measured activation energies are 0.03 to 0.22 eV, r²SCAN+rVV10 and HSE06-D3(BJ) gave no barrier, and CCSD(T) on r²SCAN+rVV10's paths was 67% too low, so all missed our mark. RPBE has no dispersion term, so can put a state that dispersion binds, as it does a large adsorbed molecule, far too high. The methods' agreement is therefore also counted without it. A value “on a cluster” is a hybrid's on the slab, corrected to the named method on a cluster that is cut from it, and so isn't independent of that hybrid's."], "members": [{"member": "Si(100)-(2×1), with one F on each dimer atom; site 1; (*Si)₂(*SiF)Si", "note": "Its own record lists a doubt.", "r²SCAN+rVV10": -1.36, "CCSD(T) on a cluster": -1.21, "HSE06-D3(BJ)": -1.31, "rev-vdW-DF2": -1.16, "RPBE": -1.19, "ωB97M-V on a cluster": -1.28}, {"member": "Si(111), with one F on each top Si atom; site 1; (*Si)₃Si", "note": "Its own record lists a doubt.", "r²SCAN+rVV10": -1.39, "CCSD(T) on a cluster": -1.23, "HSE06-D3(BJ)": -1.33, "rev-vdW-DF2": -1.21, "RPBE": -1.18, "ωB97M-V on a cluster": -1.3}], "agreement": {"margin": 0.03, "all methods but CCSD(T) on a cluster and RPBE and ωB97M-V on a cluster": {"on_each_member's_sign": {"agree": 2, "disagree": 0}, "on_each_pair's_order": {"agree": 0, "disagree": 0, "too_close_to_tell": 1}}, "all methods": {"on_each_member's_sign": {"agree": 2, "disagree": 0}, "on_each_pair's_order": {"agree": 0, "disagree": 0, "too_close_to_tell": 1}}, "HSE06-D3(BJ) against r²SCAN+rVV10": {"on_each_member's_sign": {"agree": 2, "disagree": 0}, "on_each_pair's_order": {"agree": 0, "disagree": 0, "too_close_to_tell": 1}, "mean_difference": 0.055, "mean_absolute_difference_as_percent_of_the_mean_size": 4.0, "mean_absolute_difference_in_changes_between_members_as_percent_of_their_mean_size": null}, "rev-vdW-DF2 against r²SCAN+rVV10": {"on_each_member's_sign": {"agree": 2, "disagree": 0}, "on_each_pair's_order": {"agree": 0, "disagree": 0, "too_close_to_tell": 1}, "mean_difference": 0.19, "mean_absolute_difference_as_percent_of_the_mean_size": 13.8, "mean_absolute_difference_in_changes_between_members_as_percent_of_their_mean_size": null}, "CCSD(T) on a cluster against r²SCAN+rVV10": {"on_each_member's_sign": {"agree": 2, "disagree": 0}, "on_each_pair's_order": {"agree": 0, "disagree": 0, "too_close_to_tell": 1}, "mean_difference": 0.155, "mean_absolute_difference_as_percent_of_the_mean_size": 11.3, "mean_absolute_difference_in_changes_between_members_as_percent_of_their_mean_size": null}, "RPBE against r²SCAN+rVV10": {"on_each_member's_sign": {"agree": 2, "disagree": 0}, "on_each_pair's_order": {"agree": 0, "disagree": 0, "too_close_to_tell": 1}, "mean_difference": 0.19, "mean_absolute_difference_as_percent_of_the_mean_size": 13.8, "mean_absolute_difference_in_changes_between_members_as_percent_of_their_mean_size": null}, "ωB97M-V on a cluster against r²SCAN+rVV10": {"on_each_member's_sign": {"agree": 2, "disagree": 0}, "on_each_pair's_order": {"agree": 0, "disagree": 0, "too_close_to_tell": 1}, "mean_difference": 0.085, "mean_absolute_difference_as_percent_of_the_mean_size": 6.2, "mean_absolute_difference_in_changes_between_members_as_percent_of_their_mean_size": null}}}]}